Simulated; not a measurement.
{"formula": "Hf2MoMn3", "space_group": "R-3m", "property": "magnetic moments under pressure", "method": {"name": "r²SCAN, from cells of slightly less and more volume with the shape and atoms relaxed, at 0 K", "program": "dft", "known_error": "In our tests of r²SCAN on three strongly magnetic metals, the net moment's fall with pressure was within 12% of the measured one in two of them, but three times too small in YFe₂, and in 29 crystals whose d ln m/d ln V was 1 or more, another meta-GGA found no magnetic order in half, and typically differed by a factor of two in the rest."}, "notes": ["r²SCAN can give V, Cr or Mn moments that are too large, or that the real metal lacks, and may then make it far too soft. In one test, on ten metals in which a third or more of the atoms were of those elements and had at least 1 μB, three bulk moduli were 24 to 43% below the measured ones, and the rest within 18%.", "The values leave out spin–orbit coupling.", "The remaining notes are on the crystal's structure and ground state.", "r²SCAN can give a metal moments that are too large, or that the real one lacks, and can choose the wrong order."], "values": {"log_moment_slope_with_log_volume": 2.35, "hydrostatic_bulk_modulus_GPa": 149}, "structure": {"cell": {"a": 5.187, "c": 12.015}, "sites": [["Hf", "6c", 0, 0, 0.3747], ["Mo", "3a", 0, 0, 0], ["Mn", "9d", 0.5, 0, 0.5]], "relaxed_in": "r²SCAN", "starting_structure": "a calculated one from the Alexandria database"}, "ground_state": {"method": "r²SCAN", "program": "dft", "energy_above_hull_meV_per_atom": 65, "magnetic_order": "ferrimagnetic"}, "notes_on_the_results": {"notes": ["With 2% less and more volume (steps of 0.02 in ln V), and the shape and atoms relaxed, in the same magnetic order, the pressure changes by +3.19 and −2.77 GPa, which is a bulk modulus of 149 GPa. Each 1% of volume changes a by 0.37% and c by 0.26%.", "The integral of the spin density's size, which is 1.56 μB per atom, changes by −4.46% when squeezed and by +4.95% when stretched, so d ln m/d ln V is 2.35. The net moment changes by −0.088 and +0.122 μB per formula unit."]}, "run_times": {"this_property": ["r²SCAN relaxation in a fixed cell, 5 runs (6 atoms, 1,024 k-points, spin-polarised): from 9 s to 19 s (both of those: 3 steps) on 16 vCPUs (AMD EPYC), summing to 72 s."]}}